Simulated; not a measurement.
{"formula": "SrMgTiPt2", "space_group": "I-4m2", "property": "optical response and colour of a metal", "method": {"name": "r²SCAN", "program": "dft", "known_error": "In our tests on 21 metals, its reflectance near 633 nm missed the measured one by 4 percentage points in the median, but by 19 to 28 in copper, TiN and AuAl₂, and in an earlier test by 38 in VN."}, "notes": ["The spectrum is that of independent particles, without local fields or spin–orbit coupling. The free electrons' damping isn't calculated, but taken as 0.1 eV. The transitions between bands are smeared by 0.1 eV, and their lifetimes, which would smooth peaks and dips, are left out.", "A reflectance is a flat surface's at normal incidence, and the colour is that of its mirror reflection in daylight. They and ε are means over polarisations. The film is free-standing and has that mean ε, and the sunlight is AM1.5G. The sphere is far smaller than the wavelength, and a value for a range is a mean over photon energy. The dip is the lowest clear local minimum from 390 to 750 nm, and its place is only rough.", "The lowest plasmon is taken as the first energy at which ε₁ rises through zero with an ε₂ under 2, or under 5 if that zero is sharp. The strongest peak of energy loss can lie far higher. Over 8 eV ε₁ often grazes zero, so the plasmon can be many eV wide, and another zero could have counted. Its energy hasn't been tested against measurement."], "values": {"unscreened_plasma_energy_of_free_electrons_eV": 2.75, "least_unscreened_plasma_energy_over_polarisations_eV": 2.4, "polarisation_of_plasmon_and_onset": "across c", "lowest_plasmon_eV": 10.02, "interband_onset_eV": null, "reflectance_percent": {"450 nm": 49, "550 nm": 40, "633 nm": 49, "650 nm": 49}, "permittivity_at_633_nm": {"ε1": 1.1, "ε2": 16}, "dip_in_reflectance": {"wavelength_nm": 400, "reflectance_percent": 35}, "interband_ε2": {"0.5 eV": 62, "0.75 eV": 41, "1 eV": 27, "1.25 eV": 16, "1.5 eV": 18, "2 eV": 15, "3 eV": 9.5, "5 eV": 7.2}, "colour_CIELAB": {"L*": 72, "a*": 6, "b*": -6, "C*": 8}, "sunlight_absorbed_by_an_opaque_piece_percent": 49, "daylight_through_a_10_nm_film_percent": 32, "width_of_hyperbolic_range_eV": 0.0, "absorption_of_a_small_sphere_in_water_um2_per_um3": {"400 to 700 nm": 17, "700 to 1350 nm": 6.7}, "mean_interband_ε2_from_800_to_2500_nm": 30}, "structure": {"cell": {"a": 4.295, "c": 11.455}, "sites": [["Sr", "2a", 0, 0, 0], ["Mg", "2c", 0, 0.5, 0.25], ["Ti", "2d", 0, 0.5, 0.75], ["Pt", "4e", 0, 0, 0.381]], "relaxed_in": "r²SCAN", "starting_structure": "a calculated one from the Alexandria database"}, "ground_state": {"method": "r²SCAN", "program": "dft", "energy_above_hull_meV_per_atom": 63, "magnetic_order": "none"}, "notes_on_the_results": {"notes": ["The free electrons' plasma energy is 2.75 eV (2.9 across c and 2.4 along c). The plasmon is given for light polarised across c, where the crystal conducts best. That polarisation's ε₁ first rises through zero at 1.16 eV, but with an ε₂ of 16 that is too damped to count as a plasmon. The lowest zero that is sharp, or has little loss, is the plasmon at 10.02 eV.", "Up to 8 eV, the mean ε₂ of the transitions between bands has local peaks of 63 at 0.5 eV, 19 at 2.6 eV and 15 at 3.4 eV. For light polarised across c, the ε₂ of the transitions between bands is already over 1 at 0.3 eV, the lowest energy that is looked at, so no onset is given. A clear window, in which it stays under 1 just above the plasmon, is looked for only where the plasmon lies under 5 eV.", "Between 0.5 and 5 eV, a small sphere of it in water absorbs with its most prominent peak at 3.00 eV, where its cross-section for each volume is 31 μm² per μm³ and ε is 0.23 + 7.5i for the polarisation that absorbs most. By 5 eV that cross-section has risen further, to 72. The sphere's plasmon needs ε₁ near −3.5 and a small ε₂.", "From 3.31 eV to 4.21 eV, ε₁ is negative for one polarisation and positive for another, and that is the widest of several such stretches. But to count as hyperbolic it has to be larger in size than ε₂ in both, and no such range is 0.05 eV wide. Within that stretch it comes nearest at 3.41 eV, where ε is 4.2 + 11i across c and −10 + 24i along c."]}, "run_times": {"this_property": ["r²SCAN single point with independent-particle optics (5 atoms, 576 k-points, 86 bands, k·p interpolation between the k-points): 66 s on 4 vCPUs (Intel Xeon)."]}}